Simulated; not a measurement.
{"property": "capture of carriers at a defect's level", "host": "monoclinic HfO₂", "formula": "HfO2", "space_group": "P2_1/c", "defect": "N on a site of O next to an interstitial Li", "symbol": "N_O–Li_i", "level": "(+3/+2)", "lies_on": "site 2 of O's 2 kinds (3 Hf at a mean 2.08 Å in the crystal)", "series": ["Capture at the levels of N_O–Li_i in monoclinic HfO₂", "Capture at the (+3/+2) level of N_O in monoclinic HfO₂, alone and with a neighbouring defect", "Capture at the (+3/+2) level of Li_i in monoclinic HfO₂, alone and with a neighbouring defect"], "method": "Every value is calculated by DFT, and not measured, in our plane-wave PAW DFT code. Each is under its method's name: the screened hybrid HSE06; DD-r²SCAN, which is r²SCAN with a share of 1/ε∞ = 0.22 of unscreened exact exchange; the middle-range hybrid HISS; or plain r²SCAN, whose gap is too narrow. The cell has 144 sites, on r²SCAN's lattice, with one mean-value k-point and smooth cutoffs centred on 510 eV (HSE06 and HISS) and 540 eV (DD-r²SCAN and r²SCAN). Each charge's start came from a search of many sites, shapes and spins in r²SCAN and HSE06, on an earlier build. HSE06 relaxed those starts. To find two states that a downhill path joins, one charge's structure is then given the other charge and relaxed. Each method relaxed both states at those spins, and followed each along the line through the minima, with closed shells kept unpolarised. Lower electronic states were searched for at both minima's structures, and not at the other points. The points take a looser SCF tolerance than the default, which moved a test's energy by under 0.2 meV. Where the carrier leaves its orbital on the defect, the difference of the two curves is extended as a straight line. Levels have Kumagai and Oba's correction (Phys. Rev. B 89, 195205), and count from that method's own band edges. The ions beyond the cell are added, as a second vibration that a point charge displaces, to the relaxation energies, Huang–Rhys factors, light, barriers and cross-sections. Cross-sections follow Alkauskas, Yan and Van de Walle (Phys. Rev. B 90, 075202), on each method's anharmonic curves. All take HSE06's electron–phonon coupling with the bands within 26 meV of the edge, uncorrected for the cell's charge, and a point charge's Sommerfeld factor at HSE06's harmonic mean mass. That analysis is by our own code. There is no spin–orbit coupling, dispersion term, vibrational entropy or narrowing of the gap by vibrations.", "lab_check": {"result": "This kind missed most of the marks that were set before it was compared with measurements. Only its levels passed. The figures are HSE06's, mostly for Si, Ge and GaN, and no gate oxide or silicon nitride was checked.", "levels": "Passed in HSE06 and DD-r²SCAN, and missed in the other two. 55 of 57 were found, and missed by 0.13 eV on average (10% of the gap), and by up to 0.67. DD-r²SCAN's missed by 0.13, HISS's by 0.18 and r²SCAN's by 0.28. Differences within a host missed by 0.14 eV, which is 90% of their mean size, though those over 0.2 eV had the right sign in 93% of pairs. The only three in oxides (Ga₂O₃ and ZnO) were all about 0.4 eV too shallow (34 to 71% of their depth). HSE06's gaps of GaN and AlN are 8% too narrow, and the other hybrids' 5 to 16% too wide. Oxides' gaps may be further off.", "relaxation_energies": "Missed. 20 were too large by 0.17 eV on average (53% of the measured mean), as an offset and not a factor, and the other hybrids' were larger still. In GaN about 0.07 eV of that comes from how the measured ones are defined. Changes within a host were good to 28%, and those over 0.1 eV had the right sign in 96% of pairs. Ten phonon energies were 37% too low, largely as they leave out the ions beyond the cell.", "light": "Missed. All 16 energies were too low, by 0.45 eV on average (17%; DD-r²SCAN's missed by 12% and HISS's by 11%) and by up to 1.3 in ZnO, though changes over 0.2 eV within a host all had the right sign. Ten widths in GaN were within 11% on average, but their order was unreliable.", "cross_sections": "Missed badly. 30 of 44 got a value. The 16 that release under three times their relaxation energy were off by a median factor of 10, and by up to 10⁵. The other 14 were off by a median factor of about 6,000, and by up to 10¹⁰ or more, nearly all too low, as were all 7 at attractive centres.", "barriers": "Missed. The cross-sections' own had a value for only 11, which missed by 0.02 eV on average, or as much as their size. Of the 16 classical barriers on the curves, 8 were under 0.1 eV, and the rest were 0.12 to 2.3 eV. So a high barrier or a small cross-section here doesn't show that the real capture is slow."}, "known_error": "A random sample, of 69 levels of 25 defects, was repeated in HSE06 in a cell about twice as large, at one k-point. In gaps over 2 eV the levels moved by 0.3% of the gap on average, the relaxation energies by 1.5% of their mean and the barriers by 5% of theirs. In narrower gaps those were 1.3%, 7% and 27%, the last mostly in a few cases. Cross-sections typically moved under twofold, but at worst by over 10⁵ (in Ge). By the later, fuller set of those repeats, about one in nine distances between the minima, and one in seven Huang–Rhys factors, moved by 10% or more. Searching 26 crossings in all coordinates changed their barriers by about 20% of their mean, and lowered 5 by over 0.1 eV. In a small cell, VASP's HSE06 repeated 172 sums of the two relaxation energies to 0.3% of their mean in the wider gaps, and to 0.5% in the narrower. In one more it ended in another electronic state, and was 55% higher. A barrier that rests on an extended curve is rough. Searching 61 defects again, with three times the random moves, found a lower state at 7 of their 183 stable charges (4%).", "definitions": "Q is the mass-weighted distance along the straight line from the higher charge's minimum (x = 0) to the lower's (x = 1). A charge's relaxation energy is its energy at the other's structure above its own minimum. Its phonon energy is from the cell's curvature along Q about that minimum, and its Huang–Rhys factor counts the phonons in its relaxation. A barrier on the curves is the least classical energy at which the two states meet, with the carrier at its band's edge. Tunnelling or a crossing off the line can make a real activation energy far lower, and a repulsive centre's field adds to it. Marcus's is (released − λ)²/4λ, for the mean relaxation energy λ, where the two are within twofold. A capture is inverted if it releases more than the final charge's relaxation energy. Light's energies are vertical ones, between the level and that band's edge. They're given where they lie in the gap and both charges keep the carrier on the defect, and don't show that it glows. A width is at half height, for a Gaussian. It takes one vibration along the line for all those in the cell, and so is narrower than they would give wherever soft and stiff ones both take part. A cross-section is for direct capture by many phonons alone, into one final structure, and is the coefficient over √(3kT/m), with the density-of-states mass. It leaves out capture through excited or hydrogen-like states, other vibrations, Auger capture and light, so a real one can be far larger. The carrier is taken to be in its band, though many oxides trap holes by themselves. A host's atom between the sites, with an empty site beside it, has sometimes just swung aside by about 1 Å, with its bonds whole. A small v is a vacancy.", "notes_with_values_in_HSE06_unless_they_name_another_method": ["In this host HSE06 traps a hole with no defect, about 0.11 eV from its band's edge. So a defect binds one only by as much as its level is deeper than that.", "Some of these results are doubtful; see the notes after them."], "band_gap_eV": {"HSE06": 5.72, "DD-r²SCAN": 6.58, "HISS": 6.58, "r²SCAN": 4.59}, "level_above_valence_band_eV": {"HSE06": 1.43, "DD-r²SCAN": 1.91, "HISS": 1.99, "r²SCAN": 0.71}, "distance_between_the_minima_u½Å": {"HSE06": 2.76, "DD-r²SCAN": 2.78, "HISS": 2.82, "r²SCAN": 2.71}, "longest_move_of_an_atom_Å": {"HSE06": 0.16, "DD-r²SCAN": 0.17, "HISS": 0.17, "r²SCAN": 0.17}, "part_of_each_relaxation_energy_from_ions_beyond_the_cell_eV": 0.28, "states": [{"charge": 3, "net_spin_μB": 1, "structure_in_HSE06": "One N lies 0.68 Å from a 3-fold site of O, with 1 O at 1.37 Å and 3 Hf at 2.24 to 2.39 Å. One Li lies between the sites, with 4 O at 1.77 to 2.23 Å and 5 Hf at 2.65 to 2.82 Å. Those two atoms are 3.09 Å apart. Of the host's other atoms, these have drawn apart: O–Hf from 2.14 to 3.16 Å.", "relaxation_is_a_rough_one_from_an_extended_curve_in": "r²SCAN", "relaxation_energy_eV": {"HSE06": 1.33, "DD-r²SCAN": 1.4, "HISS": 1.48, "r²SCAN": 1.16}, "phonon_energy_meV": {"HSE06": 35, "DD-r²SCAN": 35, "HISS": 36, "r²SCAN": 33}, "Huang_Rhys_factor": {"HSE06": 34.0, "DD-r²SCAN": 35.0, "HISS": 37.0, "r²SCAN": 30.0}}, {"charge": 2, "net_spin_μB": 0, "structure_in_HSE06": "One N lies 0.57 Å from a 3-fold site of O, with 1 O at 1.50 Å and 3 Hf at 2.16 to 2.18 Å. One Li lies between the sites, with 4 O at 1.77 to 2.17 Å and 5 Hf at 2.62 to 2.79 Å. Those two atoms are 3.13 Å apart. Of the host's other atoms, these have drawn apart: O–Hf from 2.14 to 3.05 Å.", "relaxation_energy_eV": {"HSE06": 1.38, "DD-r²SCAN": 1.43, "HISS": 1.49, "r²SCAN": 1.28}, "phonon_energy_meV": {"HSE06": 36, "DD-r²SCAN": 36, "HISS": 37, "r²SCAN": 34}, "Huang_Rhys_factor": {"HSE06": 34.0, "DD-r²SCAN": 35.0, "HISS": 36.0, "r²SCAN": 32.0}}], "electron_capture": {"reaction": "N_O–Li_i(+3) + e⁻ → N_O–Li_i(+2)", "centre": "attractive", "energy_released_eV": {"HSE06": 4.29, "DD-r²SCAN": 4.67, "HISS": 4.58, "r²SCAN": 3.87}, "barrier_on_the_curves_eV": {"HSE06": 1.85, "DD-r²SCAN": 2.34, "HISS": 1.98, "r²SCAN": 1.56}, "Marcus's_barrier_eV": {"HSE06": 1.59, "DD-r²SCAN": 1.88, "HISS": 1.61, "r²SCAN": 1.45}, "emitted_light_eV": {"HSE06": 2.91, "DD-r²SCAN": 3.24, "HISS": 3.09, "r²SCAN": 2.6}, "its_width_at_0_K_eV": {"HSE06": 0.58, "DD-r²SCAN": 0.58, "HISS": 0.6, "r²SCAN": 0.56}, "absorbed_light_that_frees_the_carrier_eV": {"HSE06": 5.62, "DD-r²SCAN": 6.07, "HISS": 6.06}, "doubts_on_the_cross_section": "In HSE06 the capture releases over three times its relaxation energy, where one vibration gives far too little, and other routes usually take over. An attractive centre often captures much faster through its hydrogen-like states.", "direct_multiphonon_cross_section_at_300_K_cm²": {"HSE06": "under 1e-24", "DD-r²SCAN": "under 1e-24", "HISS": "under 1e-24", "r²SCAN": "under 1e-24"}, "in_HSE06": {"coupling_eV_per_u½Å": 0.017, "coupling_taken_at": "N_O–Li_i(+2)", "Sommerfeld_factor_at_300_K": 31.0}}, "hole_capture": {"reaction": "N_O–Li_i(+2) + h⁺ → N_O–Li_i(+3)", "centre": "repulsive", "energy_released_eV": {"HSE06": 1.43, "DD-r²SCAN": 1.91, "HISS": 1.99, "r²SCAN": 0.71}, "barrier_rests_on_an_extended_curve_in": "HSE06 and r²SCAN", "barrier_on_the_curves_eV": {"HSE06": 0.0, "DD-r²SCAN": 0.05, "HISS": 0.05, "r²SCAN": 0.05}, "Marcus's_barrier_eV": {"HSE06": 0.0, "DD-r²SCAN": 0.04, "HISS": 0.04, "r²SCAN": 0.05}, "emitted_light_eV": {"HSE06": 0.1, "DD-r²SCAN": 0.51, "HISS": 0.51}, "absorbed_light_that_frees_the_carrier_eV": {"HSE06": 2.81, "DD-r²SCAN": 3.34, "HISS": 3.48, "r²SCAN": 1.99}, "doubts_on_the_cross_section": "A point charge overstates the repulsion of so heavy or weakly screened a carrier.", "direct_multiphonon_cross_section_at_300_K_cm²": {"HSE06": 5.4e-20, "DD-r²SCAN": 1.5e-20, "HISS": 1.6e-20, "r²SCAN": 9.4e-21}, "its_range_among_the_hybrids_in_decades": 0.6, "in_HSE06": {"coupling_eV_per_u½Å": 0.018, "coupling_taken_at": "N_O–Li_i(+3)", "Sommerfeld_factor_at_300_K": 6.9e-06, "coefficient_at_300_K_cm³_per_s": 3.6e-13, "cross_section_cm²": {"150 K": 1.6e-21, "450 K": 2.6e-19}, "its_activation_energy_near_300_K_eV": 0.11}}, "agreement_between_methods": {"the_level_lies": {"in the gap's lower half": "HSE06, DD-r²SCAN, HISS and r²SCAN"}, "the_lower_barrier_on_the_curves_is": {"the hole's": "HSE06, DD-r²SCAN, HISS and r²SCAN"}, "the_electron's_capture_is": {"inverted": "HSE06, DD-r²SCAN, HISS and r²SCAN"}, "the_hole's_capture_is": {"inverted": "HSE06, DD-r²SCAN and HISS", "not inverted": "r²SCAN"}, "range_of_λ_among_the_hybrids_as_percent_of_its_mean": 9}, "atoms_in_HSE06": {"orbital_that_takes_the_carrier": "By Löwdin's projections at x = 0.5 and one k-point, which can make like atoms differ, it has 55% on N1 (mostly p), 11% on O1 (mostly p) and 9% on Hf3 (mostly d), and 1% on the half of the atoms that is furthest from the defect.", "bonds_and_near_distances_that_change_most_Å_from_+3_to_+2": ["Hf3–N1 2.393 → 2.176", "O1–N1 1.372 → 1.496", "Hf3–O1 2.171 → 2.068", "Hf2–N1 2.255 → 2.161", "O11–Hf1 2.145 → 2.235", "Hf1–N1 2.243 → 2.160"], "columns": "atom | place at x = 0, in Å from the defect's middle | move to x = 1, in Å | moments at x = 0 and 1, in μB | Bader charges likewise", "nearest_atoms": ["N1 | -0.25 0.51 -1.44 | -0.10 -0.13 -0.02 | 0.58 0.00 | -0.57 -0.99", "Li1 | 0.25 -0.51 1.44 | 0.04 0.02 0.04 | 0.00 0.00 | 0.87 0.86", "O1 | -0.22 0.94 -2.74 | 0.01 -0.02 -0.11 | 0.16 0.00 | -0.87 -0.97", "O2 | -0.97 0.78 1.39 | 0.02 0.00 -0.01 | 0.00 0.00 | -1.42 -1.42", "O3 | -0.52 -1.70 2.54 | 0.00 0.00 0.00 | 0.00 0.00 | -1.41 -1.41", "O4 | 1.73 0.39 0.57 | 0.01 0.01 0.01 | 0.01 0.00 | -1.44 -1.45", "O5 | 1.31 0.49 3.13 | 0.00 -0.01 0.00 | 0.00 0.00 | -1.43 -1.43", "Hf1 | -1.85 1.64 -0.35 | 0.07 -0.04 -0.06 | 0.01 0.00 | 2.76 2.76", "Hf2 | 1.28 -1.08 -0.93 | -0.08 0.02 -0.04 | 0.01 0.00 | 2.70 2.70", "O6 | -0.12 -2.29 -0.04 | -0.01 -0.03 0.00 | 0.01 0.00 | -1.39 -1.39", "Hf3 | -1.48 -0.80 -3.02 | 0.03 0.08 0.04 | 0.07 0.00 | 2.73 2.71", "O7 | 0.34 -1.68 -2.72 | 0.02 -0.06 -0.04 | 0.02 0.00 | -1.36 -1.36", "O8 | -0.11 2.71 -0.05 | -0.01 0.05 0.03 | 0.05 0.00 | -1.33 -1.35", "O9 | 2.31 0.51 -2.04 | 0.00 0.00 0.01 | 0.01 0.00 | -1.39 -1.39", "O10 | -2.85 0.48 -1.96 | -0.09 0.03 -0.04 | 0.02 0.00 | -1.40 -1.41", "O11 | -2.87 3.11 0.83 | 0.00 0.01 -0.01 | 0.00 0.00 | -1.40 -1.41"]}, "curves_in_HSE06": {"columns": "x | Q in u½Å | the cell's energy in eV above its own minimum, of N_O–Li_i(+3) | of N_O–Li_i(+2). Brackets mark a point that the curve leaves out, as one charge's electrons are changing their state there or before it, and a dash one that wasn't obtained.", "points": ["-1.54 | -4.24 | 2.594 | 6.465", "-1.13 | -3.11 | 1.398 | 4.679", "-0.74 | -2.04 | 0.601 | 3.201", "-0.36 | -0.99 | 0.142 | 1.998", "0.00 | 0.00 | 0.000 | 1.100", "0.25 | 0.69 | 0.068 | 0.626", "0.50 | 1.38 | 0.268 | 0.282", "0.75 | 2.07 | 0.597 | 0.071", "1.00 | 2.76 | 1.045 | 0.000", "1.35 | 3.73 | (1.820) | 0.145", "1.71 | 4.73 | (2.394) | 0.608", "2.07 | 5.72 | – | 1.410", "2.44 | 6.74 | – | 2.611"]}, "repeats": {"HSE06_in_96_sites_at_one_k_point": {"level_above_valence_band_eV": 1.42, "distance_u½Å": 2.79, "relaxation_energies_eV": [1.34, 1.39], "barriers_eV": {"electron": 1.85, "hole": 0.0}, "sum_of_that_cell's_own_two_relaxation_energies_at_those_structures_eV": {"HSE06 in our DFT code": 2.075, "HSE06 in VASP 6.6.1, at 600 eV": 2.086, "the RPA on HSE06's orbitals, in our DFT code, for which one k-point is rough, above all in a narrow gap": 2.069}}, "HSE06_in_288_sites_at_one_k_point": {"level_above_valence_band_eV": 1.44, "distance_u½Å": 2.85, "relaxation_energies_eV": [1.33, 1.39], "barriers_eV": {"electron": 1.84, "hole": 0.0}, "cross_sections_at_300_K_cm²": {"electron": "under 1e-24", "hole": 3.2e-20}}}, "host_crystal": {"primitive_cell_Å": ["5.1136 0.0000 -0.0068", "0.0000 5.1816 0.0000", "-0.8647 0.0000 5.2237"], "supercell_matrix": [[-1, 2, -1], [1, 2, 1], [2, -1, -1]], "nearest_image_Å": 12.4, "means_over_directions_in_r²SCAN": {"optical_permittivity": 4.55, "static_permittivity": 17.6, "mean_longitudinal_optical_phonon_meV": 83}, "masses_of_one_band_and_valley_in_HSE06": {"electron": {"density_of_states": 1.6, "harmonic_mean": 1.3}, "hole": {"density_of_states": 3.1, "harmonic_mean": 2.7}}}, "notes_on_the_results": {"notes_with_values_in_HSE06_unless_they_name_another_method": ["In the search for starts this pair at +3 and +2 lay above its separated parts at every Fermi level, so there it isn't bound, and would last only while they can't move.", "When the lowest N_O–Li_i(+3) was given an electron, it relaxed to a state 0.30 eV above the lowest N_O–Li_i(+2)."]}, "run_times": ["HSE06 relaxation and search for lower electronic states in our DFT code, 4 runs (145 atoms): 34 to 63 s each on one H100.", "HSE06 in our DFT code: both charges' relaxations, the points of both curves, and the searches for lower electronic states, 3 runs (97 to 289 atoms): 155 to 898 s each on one H100.", "HSE06 relaxation of the perfect supercell, and band edges in the primitive cell, in our DFT code, 3 runs (96 to 288 atoms): 12 to 42 s each on one H200.", "HSE06 electron–phonon couplings with the band edges in our DFT code, 2 runs (145 to 289 atoms): 172 to 742 s each on one H100.", "DD-r²SCAN in our DFT code: both charges' relaxations, the points of both curves, and the searches for lower electronic states (145 atoms): 388 s on one H100.", "DD-r²SCAN relaxation of the perfect supercell, and band edges in the primitive cell, in our DFT code (144 atoms): 17 s on one H200.", "HISS in our DFT code: both charges' relaxations, the points of both curves, and the searches for lower electronic states (145 atoms): 372 s on one H100.", "HISS relaxation of the perfect supercell, and band edges in the primitive cell, in our DFT code (144 atoms): 49 s on one H200.", "r²SCAN in our DFT code: both charges' relaxations, the points of both curves, and the searches for lower electronic states (145 atoms): 1,441 s on 32 vCPUs (AMD EPYC 9755).", "r²SCAN relaxation of the perfect supercell, and band edges in the primitive cell, in our DFT code (144 atoms): 20 s on 32 vCPUs (AMD EPYC).", "two points in the RPA on HSE06's orbitals in our DFT code, in the small cell, 2 runs (97 atoms): 290 to 2,041 s each on one H100."]}